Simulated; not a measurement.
{"formula": "C20H18CoN6O10", "space_group": "P-1", "property": "band gap", "method": {"name": "HSE06, without phonons or spin–orbit coupling", "program": "dft", "known_error": "In our tests on 44 magnetic insulators of 3d metals, HSE06 missed the measured gap, mostly an edge of absorption, by 0.7 eV on average, and was usually too wide."}, "notes": ["Excitations within a partly filled d shell can absorb light far below this gap.", "Coordinates of k are in the reciprocal axes of the conventional cell.", "The remaining notes are on the crystal's structure and ground state.", "r²SCAN+rVV10 can choose the wrong magnetic order, or give one to a crystal that really has none."], "caution": "The crystal's structure or ground state is in some doubt; see the notes after the results.", "values": {"band_gap_eV": 3.5, "gap_type": "direct", "valence_top_at": "zone-boundary point k = (0, 0.5, 0)", "conduction_bottom_at": "zone-boundary point k = (0, 0.5, 0)", "least_direct_gap_eV": 3.5}, "structure": {"cell": {"a": 4.886, "b": 6.464, "c": 17.189, "alpha": 86.38, "beta": 86.69, "gamma": 70.77}, "sites": [["Co", "1a", 0, 0, 0], ["C", "2i", 0.0766, 0.7336, 0.1421], ["C", "2i", 0.0787, 0.0308, 0.5303], ["C", "2i", 0.1011, 0.3523, 0.905], ["C", "2i", 0.125, 0.9148, 0.6023], ["C", "2i", 0.1514, 0.514, 0.2775], ["C", "2i", 0.1774, 0.6786, 0.217], ["C", "2i", 0.1902, 0.2047, 0.5183], ["C", "2i", 0.2785, 0.9735, 0.6571], ["C", "2i", 0.3126, 0.9494, 0.1657], ["C", "2i", 0.3406, 0.2519, 0.5768], ["O", "2i", -0.004, 0.6141, 0.7407], ["O", "2i", 0.1607, 0.2625, 0.9722], ["O", "2i", 0.1866, 0.5058, 0.8762], ["O", "2i", 0.2613, 0.4962, 0.3404], ["O", "2i", 0.3701, 0.7833, 0.9484], ["N", "2i", 0.1638, 0.9031, 0.1111], ["N", "2i", 0.3253, 0.8181, 0.2301], ["N", "2i", 0.3863, 0.1382, 0.6453], ["H", "2i", 0.0446, 0.7798, 0.6171], ["H", "2i", 0.0769, 0.5739, 0.7952], ["H", "2i", 0.1682, 0.3016, 0.4638], ["H", "2i", 0.3166, 0.8835, 0.7132], ["H", "2i", 0.3312, 0.6574, 0.9278], ["H", "2i", 0.4156, 0.074, 0.1586], ["H", "2i", 0.433, 0.8227, 0.2828], ["H", "2i", 0.4315, 0.3845, 0.5695], ["H", "2i", 0.4535, 0.2641, 0.0212]], "relaxed_in": "r²SCAN+rVV10", "starting_structure": "a measured one from the Crystallography Open Database"}, "ground_state": {"method": "r²SCAN+rVV10", "program": "dft", "energy_above_hull_meV_per_atom": 166, "band_gap_eV": 1.59, "magnetic_order": "ferromagnetic", "kind_of_order_is_decided_in_this_method": false}, "notes_on_the_results": {"notes": ["Both edges belong to the minority spin.", "The valence bands are as high at the zone-boundary point k = (0, 0.5, 0.5), to within 0.01 eV.", "The remaining notes are on the crystal's structure and ground state.", "The magnetic order is undecided, since the lowest states are too close to rank with confidence."]}, "run_times": {"this_property": ["HSE06 single point with band energies (55 atoms, 18 k-points, bands at 8 k-points, spin-polarised): 91 s on 32 vCPUs (Intel Xeon)."]}}